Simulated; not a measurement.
{"formula": "Cs3(BH4)(B12H12)", "space_group": "P23", "property": "refractive index and optical absorption", "method": {"name": "r²SCAN by independent particles, moved to HSE06's gap, without excitons, local fields, phonons or spin–orbit coupling", "program": "dft", "known_error": "In our tests on 54 crystals with direct gaps over 1.2 eV, it missed the refractive index measured below the gap by 3% on average, while Abbe numbers were about a quarter too high, and absorption near the edge was often only half the measured."}, "notes": ["The onsets share the error of HSE06's gap. In our tests on 19 crystals other than halides to which it gave over 6 eV, HSE06 missed the measured gap, mostly an edge of absorption, by 0.65 eV on average, and was usually too narrow.", "The remaining notes are on the crystal's structure and ground state.", "The gap in r²SCAN is typically 20 to 30% too narrow, by our tests."], "values": {"refractive_index_at_long_wavelengths": 1.61, "electronic_permittivity": 2.6, "refractive_index_at_589_nm": 1.64, "abbe_number": 41, "onset_of_direct_absorption_at_1_per_μm_eV": 6.76, "onset_above_band_gap_eV": 0.6, "onset_of_direct_absorption_at_10_per_μm_eV": 6.98, "direct_absorption_at_589_nm_per_μm": 0, "efficiency_of_an_ideal_solar_cell_0.5_μm_thick_by_direct_absorption_percent": 0.0}, "structure": {"cell": {"a": 7.804}, "sites": [["Cs", "3c", 0, 0.5, 0.5], ["B", "1b", 0.5, 0.5, 0.5], ["B", "12j", 0, 0.1132, 0.184], ["H", "4e", 0.4089, 0.4089, 0.4089], ["H", "12j", 0, 0.1893, 0.3166]], "relaxed_in": "r²SCAN", "starting_structure": "a calculated one from the Materials Cloud three-dimensional crystals database, as copied in the data set Massive Atomic Diversity"}, "ground_state": {"method": "r²SCAN", "program": "dft", "energy_above_hull_meV_per_atom": 33, "magnetic_order": "none"}, "notes_on_the_results": {"notes": ["Every transition is moved up by 0.59 eV, which makes the least direct gap 6.15 eV, as in HSE06. That is also its band gap.", "The transition across r²SCAN's least direct gap, at Γ, is weak: its Kane energy 2|p|²/m is 0.01 eV, as a mean over polarisations. That is summed over the 4 transitions within about 0.03 eV of the lowest. The first transition at that point whose mean Kane energy is 1 eV or more lies 0.63 eV higher.", "Direct absorption that is under 1 per μm, but can still matter in a thick piece, begins at the least direct gap of 6.15 eV.", "Up to 13 eV, the mean ε₂, smoothed, has peaks of 3.7 at 7.8 eV, 6.0 at 8.3 eV, 4.0 at 9.7 eV and 2.8 at 11.2 eV."]}, "run_times": {"this_property": ["HSE06 single point with band energies (32 atoms, 3×3×3 k-mesh, bands at 3 k-points): 35 s on 16 vCPUs (AMD EPYC).", "r²SCAN single point with independent-particle optics, 2 runs (32 atoms, 32 k-points): 17 s (1 k-point for the optics, 68 empty bands) and 5.6 min (107 empty bands) on 4 vCPUs (AMD EPYC).", "Together these used 33 vCPU-minutes."]}}